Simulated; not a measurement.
{"formula": "La2S3", "space_group": "Pnma", "property": "relaxed structure and ground state", "method": {"name": "LDA", "program": "dft", "in_general": "The crystal is relaxed with density functional theory in a plane-wave PAW code, using LDA, the local density approximation, with spin. DFT starts from a learned potential's guess (PET-MAD or PET-OMat) where that lies near the starting structure, and from the starting structure too where the guess goes far. A few collinear magnetic orders are tried wherever a moment survives, and the relaxation keeps the starting symmetry unless such an order lowers it. All this is at 0 K, for perfectly ordered crystals, without zero-point energy, spin–orbit coupling, a Hubbard U or long-range dispersion forces.", "caveats": ["Its PAW files were made for PBE, and in tests two programs' LDA formation energies typically differed by 0.01 eV per atom, and by 0.02 in oxides."]}, "values": {"volume_Å3_per_atom": 23.57, "density_g_per_cm3": 5.27, "formation_energy_eV_per_atom": -2.278, "band_gap_eV": 0.73, "least_direct_gap_eV": 0.73, "magnetic_order": "none"}, "structure": {"cell": {"a": 7.426, "b": 4.092, "c": 15.51}, "sites": [["La", "4c", 0.1437, 0.25, 0.205], ["La", "4c", 0.2639, 0.25, 0.9561], ["S", "4c", 0.0078, 0.25, 0.3895], ["S", "4c", 0.1448, 0.25, 0.7799], ["S", "4c", 0.3707, 0.25, 0.5672]], "relaxed_in": "LDA", "starting_structure": "a measured one from the Crystallography Open Database", "before_relaxation": {"space_group": "Pnma", "cell": {"a": 7.66, "b": 4.22, "c": 15.95}, "sites": [["La", "4c", 0.146, 0.25, 0.204], ["La", "4c", 0.265, 0.25, 0.955], ["S", "4c", 0.009, 0.25, 0.391], ["S", "4c", 0.144, 0.25, 0.779], ["S", "4c", 0.371, 0.25, 0.566]]}}, "measured": ["Measured at an unlisted temperature: a = 7.660 Å, b = 4.220 Å and c = 15.950 Å (Materials Research Bulletin 4, 227, 1969; COD 1527122). The relaxed volume is 8.6% smaller. In the measured cell, the relaxed fractional coordinates put every atom within 0.03 Å of its measured place."], "notes_on_the_results": {"notes": ["Relaxed La₂S₃: space group Pnma, 20 atoms in the primitive cell, 23.57 Å³ per atom, 5.27 g/cm³", "Neighbours: La1 has 8 S at 2.83 to 3.08 Å. La2 has 7 S at 2.85 to 3.00 Å. S1 has 5 La at 2.85 to 3.08 Å. S2 has 5 La (2 at 2.83, 1 at 2.87 and 2 at 2.97 Å). S3 has 5 La (2 at 2.86, 1 at 2.94 and 2 at 2.96 Å). The shortest La–La distance is 3.96 Å.", "Formation energy: −2.278 eV per atom, from double hcp La (space group P6_3/mmc) and orthorhombic S₈ (space group Fddd).", "Magnetism: no moments survive from a start with parallel spins.", "Band gap (LDA): 0.73 eV, direct, at Γ."]}, "run_times": {"this_calculation": ["LDA single point, 3 runs (20 atoms): from 18 s (96 k-points) to 63 s (80 k-points) on 4 vCPUs (AMD EPYC), summing to 2.2 min.", "LDA relaxation (20 atoms, 40 k-points, 5 steps): 8 s on 16 vCPUs (AMD EPYC).", "LDA single point with band energies (20 atoms, 60 k-points, bands at 86 k-points): 15 s on 16 vCPUs (AMD EPYC).", "LDA single point with band energies (20 atoms, 60 k-points, bands at 4 k-points): 49 s on 4 vCPUs (AMD EPYC).", "Together these used 18 vCPU-minutes."]}}